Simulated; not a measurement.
{"formula": "Rb2U2O7", "space_group": "P2_1/c", "property": "Bader charges", "method": {"name": "r²SCAN, with Bader's analysis of the density", "program": "our DFT code", "known_error": "In our tests on over 100 crystals, our DFT code's and VASP's mean charges of an element differed by 0.01 e in the median, and by about 0.3 e at most, in perchlorates, where our DFT code's match a calculation with all the electrons."}, "notes": ["Sites are numbered by element in the order of the structure's list, and are given only where an element's atoms differ by 0.05 e or more.", "A Bader charge is not an oxidation state: in a salt it's usually smaller, and in an alloy it also counts how the atoms share the space.", "Our own script averages the atoms' charges, and gives any maximum of the density on a bond between two like atoms of a non-metal or metalloid to those atoms.", "The values leave out spin–orbit coupling.", "The remaining notes are on the crystal's structure and ground state.", "A real form can lie above another if it is made at high pressure or temperature. DFT can also misrank two forms, as r²SCAN puts rutile above anatase, and hcp Co above bcc.", "Where empty 5f levels set the gap, that in r²SCAN can be far narrower than a hybrid functional's, and we haven't tested it against measurement.", "With spin–orbit coupling a gap in r²SCAN is usually too narrow, so it needn't be nearer the real one than the gap without."], "structure": {"cell": {"a": 7.382, "b": 8.045, "c": 6.99, "beta": 108.72}, "sites": [["Rb", "4e", 0.4932, 0.1195, 0.2268], ["U", "4e", 0.0067, 0.6217, 0.7776], ["O", "2a", 0, 0, 0], ["O", "4e", 0.0153, 0.6387, 0.1092], ["O", "4e", 0.2587, 0.1371, 0.8087], ["O", "4e", 0.2729, 0.6193, 0.8665]], "relaxed_in": "r²SCAN", "starting_structure": "a measured one from the Crystallography Open Database"}, "values": {"mean_charges_e": {"Rb": 0.88, "U": 3.01, "O": -1.11}, "charges_of_unlike_sites_e": {"O1": -1.17, "O2": -1.19, "O3": -1.06, "O4": -1.06}, "mean_basin_volumes_Å3": {"Rb": 25.7, "U": 14.9, "O": 16.4}}, "ground_state": {"method": "r²SCAN", "program": "our DFT code", "energy_above_hull_meV_per_atom": 12, "magnetic_order": "none"}, "notes_on_the_results": {"notes": ["The remaining notes are on the crystal's structure and ground state.", "The crystal lies 12 meV per atom above another structure of this formula, one built by analogy with a form of Ba₂U₂O₇, in space group Imma."]}, "run_times": {"this_property": ["Our DFT code, r²SCAN single point with Bader charges (22 atoms, 120 k-points): 30 s on 16 vCPUs (AMD EPYC)."]}}